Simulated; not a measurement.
{"material": "amorphous La₆₁Si₂₀Hf₁₄Ta₅ oxide", "nominal_atomic_percent": {"Hf": 5.15, "La": 22.43, "O": 63.24, "Si": 7.35, "Ta": 1.84}, "how_its_cells_were_made": "The learned potential PET-MAD-S 1.6 cooled 6 melts of about 99 atoms (starting temperature 3600 to 3900 K) at 78 to 86 K/ps, with its pressure corrected to DFT's, to 45% of their starting temperature, and then to 300 K in a few ps. VASP, in r²SCAN+rVV10 without spin, then relaxed each glass's atoms and volume at 0 K. Springs kept the hot anions from pairing. So fast a quench leaves more disorder than a real glass has, and the composition may really crystallise or unmix.", "cell": "Number 2 of 6. One cell's values scatter about the glass's.", "atoms_in_the_cell": {"Hf": 5, "La": 22, "O": 62, "Si": 7, "Ta": 2}, "structure": {"method": "A learned potential's quench, last relaxed in r²SCAN+rVV10 by our DFT code.", "cubic_cell_side_angstrom": 11.357, "positions_angstrom": {"Hf": [[7.8, 10.13, 2.5], [4.58, 4.47, 2.62], [8.74, 4.3, 10.47], [4.09, 10.54, 6.67], [6.59, 8.39, 0.36]], "La": [[4.08, 5.09, 6.76], [0.44, 4.36, 0.89], [1.58, 7.51, 5.77], [5.13, 2.08, 4.93], [3.1, 7.06, 10.04], [10.27, 1.84, 6.96], [6.45, 1.46, 1.04], [3.08, 3.28, 9.98], [9.94, 9.16, 6.93], [8.27, 4.32, 2.81], [6.81, 1.77, 8.49], [10.28, 8.12, 3.04], [1.14, 11.14, 4.94], [6.58, 7.44, 4.8], [9.56, 9.68, 10.87], [1.33, 10.36, 8.73], [7.22, 6.89, 8.43], [4.31, 9.95, 3.12], [0.25, 5.32, 8.34], [1.16, 3.97, 4.4], [1.57, 0.69, 0.95], [7.39, 10.76, 5.73]], "O": [[7.67, 8.55, 10.04], [8.43, 0.41, 7.51], [2.33, 7.5, 1.27], [2.11, 2.83, 0.63], [8.5, 8.42, 1.38], [4.11, 0.04, 1.07], [0.83, 6.56, 3.36], [6.14, 8.71, 2.43], [1.3, 2.15, 5.79], [3.31, 7.42, 3.79], [6.48, 0.02, 3.41], [1.74, 7.27, 8.25], [10.79, 0.47, 10.09], [10.55, 3.3, 10.06], [10.47, 4.29, 5.9], [6.07, 3.64, 6.79], [2.68, 0.64, 10.15], [1.21, 2.77, 8.29], [8.1, 5.48, 6.31], [5.6, 6.75, 6.73], [6.68, 4.37, 9.67], [8.46, 3.24, 7.62], [8.36, 2.01, 2.31], [10.72, 9.07, 9.03], [3.99, 10.03, 8.71], [4.04, 5.27, 9.07], [9.59, 5.01, 0.74], [11.34, 8.68, 0.9], [8.49, 2.0, 10.56], [11.28, 11.11, 6.98], [2.55, 0.54, 7.31], [7.18, 10.56, 0.6], [9.3, 6.17, 4.19], [4.81, 9.06, 11.08], [10.48, 6.8, 6.55], [8.37, 9.15, 4.19], [1.73, 5.21, 6.23], [7.74, 8.56, 6.82], [3.63, 0.19, 4.79], [1.88, 9.88, 2.36], [9.24, 5.7, 9.21], [7.74, 3.15, 4.94], [9.7, 10.94, 2.23], [6.05, 6.49, 11.11], [5.44, 0.87, 10.2], [3.62, 2.83, 7.26], [2.64, 5.17, 2.29], [2.14, 9.61, 11.05], [1.53, 5.2, 10.35], [0.72, 1.22, 3.07], [5.3, 9.46, 5.41], [9.87, 0.93, 4.72], [5.64, 0.57, 6.8], [6.06, 5.55, 3.26], [7.14, 4.14, 0.68], [10.54, 3.41, 3.09], [10.72, 1.91, 0.86], [4.62, 4.32, 0.38], [11.33, 9.04, 4.89], [5.41, 2.71, 2.67], [3.77, 3.94, 4.41], [2.39, 9.51, 6.36]], "Si": [[2.32, 6.71, 2.73], [9.67, 5.68, 5.7], [1.55, 8.95, 1.06], [6.01, 4.86, 11.09], [2.18, 2.11, 7.17], [7.61, 3.87, 6.37], [10.14, 1.82, 10.7]], "Ta": [[10.11, 1.45, 2.92], [4.18, 10.86, 10.53]]}}, "density": {"method": "The volume that VASP's r²SCAN+rVV10 gave after the learned potential's quench.", "known_error": "It was 4% from the measured density (root mean square) in 45 oxide glasses and dense films.", "g_per_cm3": 6.23}, "thermal_conductivity": {"method": "Calculated by the harmonic theory of Allen and Feldman, in r²SCAN+rVV10 without spin, by our plane-wave PAW DFT code. That relaxed the cell's atoms again at its volume, to 0.003 eV/Å, and found its force constants by perturbation theory, at 500 eV and Γ. They were interpolated to 4×4×4 wavevectors, with the long-ranged forces of the Born charges. A mode's diffusivity sums its couplings to the others by the heat flux, and we gave that sum's delta function a Gaussian's standard deviation of 0.99 meV, which is four spacings of the lower half of the modes. The modes have Bose–Einstein statistics, and the structure is frozen at every temperature. Anharmonicity, the long free paths of sound waves, any electrons' heat and a film's interfaces are left out.", "known_error": "It usually reads low, and it failed its check on films. For about 55 bulk oxide glasses at room temperature, it gave a median 0.8 of the measured value, and 0.65 to 1.1 for eight in ten. About a quarter of those were measured as diffusivities, which we multiplied by our own heat capacities. For 19 oxide and nitride films the median was 0.8 too, but that range was 0.5 to 1.6, and it predicted the changes between one laboratory's films no better than assuming none. In–Zn and In–Ga–Zn oxides read 0.45 to 0.75, and no oxide of Hf or Zr could be checked. Other temperatures are nearly unchecked, and the cold values can be much lower still, as Si₃N₄'s was at 100 K.", "at_300_k_w_per_m_k": 0.636, "along_x_y_and_z_at_300_k_w_per_m_k": [0.637, 0.605, 0.666], "by_temperature_w_per_m_k": {"100 K": 0.352, "150 K": 0.465, "200 K": 0.544, "250 K": 0.598, "300 K": 0.636, "400 K": 0.682, "500 K": 0.707, "600 K": 0.722}}, "dielectric_response": {"method": "Perturbation theory in r²SCAN+rVV10 by our DFT code, on a shifted 2×2×2 mesh, with the ions' part from the harmonic modes at Γ. One soft mode can dominate that part in a cell.", "known_error": "These weren't themselves checked against measurements. In 356 oxide cells both constants were a median 2% above those of a method in VASP, whose static constant erred by about 25% against measured oxides. That one was 1.6 to 1.8 times too high for five of nine films with much La or Zr, and only 0.4 to 0.6 of the four highest measured constants, those of Nb₂O₅, SrTa₂O₆, LaLuO₃ and a bismuth borate.", "electronic_dielectric_constant": 3.89, "static_dielectric_constant": 19.5, "mean_born_charges_e": {"Hf": 4.6, "La": 4.1, "O": -2.37, "Si": 3.18, "Ta": 5.79}}, "run_times": ["r²SCAN+rVV10 relaxation, perturbation theory with a field and Allen–Feldman sums in our DFT code (98 atoms): 761 s on 16 vCPUs (AMD EPYC)."]}